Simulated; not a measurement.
{"material": "amorphous SiO₂/largely crystalline HfO₂ with an oxide layer of 50% Lu and 50% Sr", "family": "dipole layers between amorphous silica and largely crystalline hafnia", "design": {"dopant": "Sr", "codopant": "Lu", "share": 50}, "added_cations_1e14_per_cm2": {"Lu": 3.63, "Sr": 3.63}, "method": "Learned potentials made this structure. NEP89 quenched the two films, and PET-MAD relaxed them, and then, with every mass set to 25 u, melted the middle of the stack at 5000 K, held it at 3200 K for 4.5 ps, cooled it to 1400 K in 9 ps and then to 100 K, and relaxed it. r²SCAN at 500 eV (PAW, Γ point, dipole correction) then relaxed it for up to 12 steps, towards 0.12 eV/Å. Atoms tagged 0 stayed where the potentials put them, and those tagged 2 moved as one body. The undoped stacks' and crystalline oxides' values were calculated beforehand in the DFT code, with the same PAW files. A threshold shift is the vacuum step of a blank, which is the same stack with a layer of HfO₂, less this stack's.", "check_against_measurements": "This method missed its check: for six elements, differences between mean shifts were 0.32 V off, where 0.25 was allowed and predicting no change gives 0.44. That supports a large change's direction, and not its size. The other quantities are unchecked. No measured shift was compared for Lu. Measured with Sr alone, in other stacks: the most negative of five caps of unknown dose (Kirsch et al., Applied Physics Letters, 2008), whose shifts were 0.25 to 0.6 V in size (Sivasubramani et al., VLSI Symposium 2007).", "limits": "There is no silicon channel, gate metal or fixed charge, and the layer was put at the interface by hand. The potentials have no explicit long-range electrostatics. PET-MAD's energies favour large dipoles more than r²SCAN's do, so it probably exaggerates differences between layers. The slab's free faces can set its gap. The melt's height is fixed by an assumed volume for each oxide, which the added thickness mostly repeats.", "note": "This is one small glass. Its step scatters from glass to glass by 0.6 to 1.2 V, depending on the layer, so only the mean of many is a prediction. A state's shares are as the DFT code divides it among the atoms, and another division would give other shares.", "zero_of_the_shifts": "The blank only adds HfO₂ to HfO₂, which should shift nothing, yet its vacuum step lies 0.26 ± 0.05 V from that of the stack with no layer, for an unknown cause. So the zero of these shifts is unsure by about that much, and those from the blank were mostly more negative than the measured ones.", "threshold_shift_of_all_cells_V": {"mean": -0.801, "standard_error": 0.08, "cells": 128, "mean_from_the_stack_with_no_layer": -0.537}, "r2SCAN": {"vacuum_step_hafnia_less_silica_eV": -1.654, "slab_gap_eV": 3.331, "highest_filled_state_shares": {"O": 0.92, "Si": 0.05, "Hf": 0.0, "Lu": 0.01, "Sr": 0.01}, "lowest_empty_state_shares": {"O": 0.42, "Si": 0.0, "Hf": 0.58, "Lu": 0.0, "Sr": 0.0}, "threshold_shift_V": 0.77, "largest_force_left_eV_per_angstrom": 0.114, "dopants": {"Lu": {"effective_coordination_number": 4.56, "oxygen_bond_angstrom": 2.147, "share_of_its_oxygens_on_Si": 0.22, "share_of_its_oxygens_on_Hf": 0.72}, "Sr": {"effective_coordination_number": 5.54, "oxygen_bond_angstrom": 2.545, "share_of_its_oxygens_on_Si": 0.33, "share_of_its_oxygens_on_Hf": 0.62}}, "Si_O_Si_bridges": 45, "oxygens_on_one_Si": 6, "O_O_bonds": 0}, "structure_from_the_learned_potentials": {"cell_angstrom": [10.5, 10.5, 29.0], "elements": "O Si O O O O Si O O O Si O O Si O O Si Si Si O O Si O O O Si Si O Si O O O Si O O Si Si O O Si O Si O Si O O O O Si Si O O Si O O Si O O Si O O O O O O O Si O O O Si O O O Hf O O O O O Hf O O Hf O O Hf O O O Hf O O O Hf O O O Hf O Hf O O O O O O O O O O O Hf O O Hf Hf Hf O O Hf O O Hf Hf Hf Hf Hf Hf Hf O O O Hf Hf Hf O O O O O O Hf O O O Lu O Lu Lu O Sr O Sr Lu Sr O O O O Sr O", "tags": "010010001011001101110100101100110100100110001000000100100001011101101111112212221112112212212112212111222112122222112122222121222111111121111212111111111111111111", "positions_angstrom": [[7.891, 5.193, 6.339], [9.416, 1.573, 10.397], [6.822, 0.282, 8.069], [1.609, 0.13, 8.02], [1.83, 1.48, 10.307], [0.536, 1.276, 5.898], [8.693, 3.921, 7.003], [8.406, 7.182, 8.04], [5.137, 0.004, 10.009], [0.491, 7.145, 7.933], [8.143, 5.119, 9.734], [7.883, 1.781, 9.862], [2.058, 3.404, 5.389], [9.74, 7.282, 8.979], [9.434, 6.135, 10.1], [6.932, 8.746, 9.939], [4.563, 2.6, 8.278], [1.687, 7.248, 11.791], [3.686, 3.949, 10.648], [6.705, 5.761, 9.357], [5.439, 8.671, 7.772], [9.773, 9.134, 11.308], [3.94, 5.146, 5.251], [1.858, 6.798, 5.66], [2.869, 4.942, 9.691], [4.308, 0.776, 5.949], [5.665, 6.134, 10.538], [0.58, 8.47, 11.988], [6.03, 9.64, 8.923], [7.02, 7.79, 5.866], [5.786, 9.429, 12.294], [3.51, 0.501, 12.027], [7.302, 1.797, 8.335], [9.81, 8.684, 9.739], [4.41, 7.724, 5.505], [0.564, 7.515, 6.336], [6.895, 8.487, 11.543], [9.622, 7.086, 5.709], [4.414, 2.258, 5.2], [2.324, 1.644, 11.881], [9.599, 0.233, 11.318], [1.221, 1.483, 8.822], [6.127, 2.892, 8.376], [3.434, 6.524, 5.986], [4.996, 4.778, 11.19], [3.928, 3.719, 7.323], [5.436, 10.142, 5.592], [4.317, 1.161, 7.541], [8.194, 6.815, 6.46], [3.628, 3.622, 5.734], [8.135, 2.38, 7.051], [1.051, 5.819, 12.254], [0.884, 2.815, 6.318], [3.536, 6.479, 7.596], [10.126, 1.338, 8.954], [1.424, 10.497, 6.398], [8.848, 4.271, 8.564], [2.868, 0.084, 5.661], [5.616, 8.594, 6.156], [10.047, 2.836, 11.095], [0.703, 9.109, 6.079], [6.339, 6.956, 11.775], [3.0, 3.247, 11.914], [5.841, 1.506, 12.407], [10.112, 3.799, 6.23], [4.066, 2.655, 9.777], [3.128, 6.487, 9.214], [1.507, 2.741, 7.835], [4.51, 7.018, 9.887], [8.421, 8.55, 12.059], [5.082, 0.332, 11.63], [2.007, 7.273, 10.122], [4.306, 0.764, 17.809], [3.033, 0.642, 15.578], [10.115, 0.727, 22.27], [8.367, 10.111, 21.983], [9.487, 2.098, 17.715], [6.615, 9.789, 23.795], [8.366, 7.387, 21.791], [8.362, 2.138, 21.784], [0.213, 3.723, 18.076], [1.282, 0.244, 17.428], [9.117, 3.994, 13.843], [4.864, 8.642, 23.372], [8.229, 10.494, 18.411], [4.31, 8.667, 18.421], [1.364, 8.643, 23.376], [1.363, 4.865, 21.986], [4.578, 8.943, 15.46], [4.864, 10.112, 21.98], [8.364, 3.389, 23.37], [6.952, 3.314, 18.72], [8.365, 4.862, 21.984], [1.074, 3.193, 16.251], [7.89, 5.133, 18.602], [3.115, 2.096, 23.739], [3.119, 7.348, 23.748], [3.649, 4.064, 17.642], [6.614, 5.976, 22.274], [2.071, 7.898, 17.211], [9.513, 0.125, 16.885], [3.529, 6.043, 15.813], [4.862, 4.864, 21.984], [6.611, 7.348, 23.743], [6.613, 2.097, 23.737], [3.63, 6.097, 19.635], [9.752, 8.676, 16.498], [4.86, 7.389, 21.788], [9.992, 0.918, 20.209], [4.862, 2.138, 21.784], [10.111, 2.095, 23.742], [1.364, 10.113, 21.983], [3.114, 0.727, 22.268], [1.361, 7.391, 21.793], [5.594, 5.547, 14.347], [8.275, 1.964, 19.461], [8.366, 8.641, 23.374], [5.364, 7.1, 19.365], [3.113, 9.789, 23.796], [1.361, 2.14, 21.786], [4.863, 3.389, 23.369], [10.116, 9.788, 23.799], [10.112, 7.346, 23.752], [5.148, 4.552, 15.985], [10.114, 5.979, 22.277], [1.272, 0.523, 19.404], [1.362, 3.391, 23.372], [6.616, 0.726, 22.268], [3.113, 5.979, 22.276], [3.282, 9.563, 16.765], [9.327, 3.925, 19.578], [1.694, 2.453, 18.781], [6.524, 0.984, 20.148], [2.748, 2.205, 16.781], [2.892, 5.997, 17.712], [4.984, 10.312, 19.464], [6.613, 4.537, 23.797], [6.635, 5.797, 20.207], [6.386, 8.778, 19.874], [0.985, 5.657, 18.097], [0.206, 9.069, 19.246], [10.113, 4.536, 23.8], [0.115, 7.654, 17.872], [3.112, 4.537, 23.799], [5.913, 5.906, 17.728], [9.073, 4.699, 17.044], [4.386, 7.268, 14.2], [3.147, 0.332, 20.174], [8.517, 8.902, 19.91], [8.687, 3.058, 15.62], [2.994, 7.463, 12.704], [5.464, 0.942, 14.857], [1.372, 1.79, 13.088], [6.593, 3.754, 12.96], [9.834, 4.597, 12.034], [4.791, 3.591, 19.742], [7.897, 4.497, 11.168], [8.523, 0.91, 15.46], [6.595, 3.219, 15.53], [3.882, 3.113, 15.301], [1.846, 3.938, 14.022], [8.888, 7.007, 18.855]]}, "structure_after_r2SCAN": {"cell_angstrom": [10.5, 10.5, 29.0], "elements": "O Si O O O O Si O O O Si O O Si O O Si Si Si O O Si O O O Si Si O Si O O O Si O O Si Si O O Si O Si O Si O O O O Si Si O O Si O O Si O O Si O O O O O O O Si O O O Si O O O Hf O O O O O Hf O O Hf O O Hf O O O Hf O O O Hf O O O Hf O Hf O O O O O O O O O O O Hf O O Hf Hf Hf O O Hf O O Hf Hf Hf Hf Hf Hf Hf O O O Hf Hf Hf O O O O O O Hf O O O Lu O Lu Lu O Sr O Sr Lu Sr O O O O Sr O", "tags": "010010001011001101110100101100110100100110001000000100100001011101101111112212221112112212212112212111222112122222112122222121222111111121111212111111111111111111", "positions_angstrom": [[7.891, 5.193, 6.339], [9.416, 1.544, 10.385], [6.822, 0.282, 8.069], [1.609, 0.13, 8.02], [1.834, 1.488, 10.307], [0.536, 1.276, 5.898], [8.693, 3.921, 7.003], [8.406, 7.182, 8.04], [5.074, -0.039, 9.975], [0.491, 7.145, 7.933], [8.153, 5.125, 9.733], [7.882, 1.766, 9.862], [2.058, 3.404, 5.389], [9.74, 7.282, 8.979], [9.444, 6.134, 10.097], [6.94, 8.764, 9.947], [4.563, 2.6, 8.278], [1.691, 7.223, 11.77], [3.696, 3.943, 10.646], [6.712, 5.768, 9.364], [5.439, 8.671, 7.772], [9.773, 9.118, 11.319], [3.94, 5.146, 5.251], [1.858, 6.798, 5.66], [2.883, 4.938, 9.686], [4.308, 0.776, 5.949], [5.666, 6.132, 10.541], [0.58, 8.442, 11.995], [6.03, 9.64, 8.923], [7.02, 7.79, 5.866], [5.762, 9.428, 12.278], [3.48, 0.492, 12.026], [7.302, 1.797, 8.335], [9.802, 8.679, 9.75], [4.41, 7.724, 5.505], [0.564, 7.515, 6.336], [6.887, 8.493, 11.546], [9.622, 7.086, 5.709], [4.414, 2.258, 5.2], [2.312, 1.652, 11.876], [9.602, 0.218, 11.326], [1.221, 1.483, 8.822], [6.127, 2.892, 8.376], [3.434, 6.524, 5.986], [5.006, 4.774, 11.19], [3.928, 3.719, 7.323], [5.436, 10.142, 5.592], [4.317, 1.161, 7.541], [8.194, 6.815, 6.46], [3.628, 3.622, 5.734], [8.135, 2.38, 7.051], [1.064, 5.8, 12.251], [0.884, 2.815, 6.318], [3.536, 6.479, 7.596], [10.125, 1.313, 8.947], [1.424, 10.497, 6.398], [8.848, 4.271, 8.564], [2.868, 0.084, 5.661], [5.616, 8.594, 6.156], [10.056, 2.81, 11.069], [0.703, 9.109, 6.079], [6.322, 6.964, 11.783], [3.012, 3.241, 11.911], [5.82, 1.475, 12.326], [10.112, 3.799, 6.23], [4.077, 2.65, 9.781], [3.131, 6.486, 9.21], [1.507, 2.741, 7.835], [4.512, 7.015, 9.888], [8.411, 8.551, 12.073], [5.036, 0.303, 11.581], [1.998, 7.264, 10.108], [4.297, 0.604, 17.726], [3.011, 0.461, 15.51], [10.077, 0.644, 22.184], [8.33, 10.028, 21.897], [9.488, 1.935, 17.62], [6.578, 9.706, 23.708], [8.328, 7.304, 21.705], [8.325, 2.055, 21.697], [0.215, 3.552, 18.009], [1.261, 0.068, 17.364], [9.107, 3.907, 13.817], [4.827, 8.558, 23.286], [8.216, 10.35, 18.315], [4.247, 8.528, 18.373], [1.326, 8.56, 23.289], [1.326, 4.782, 21.899], [4.56, 8.742, 15.427], [4.826, 10.029, 21.894], [8.326, 3.306, 23.283], [6.942, 3.169, 18.615], [8.328, 4.779, 21.897], [1.076, 3.068, 16.187], [7.912, 4.977, 18.544], [3.078, 2.013, 23.653], [3.082, 7.264, 23.662], [3.658, 3.89, 17.556], [6.577, 5.893, 22.188], [2.053, 7.706, 17.117], [9.529, -0.047, 16.79], [3.455, 5.802, 15.663], [4.825, 4.781, 21.898], [6.574, 7.265, 23.656], [6.576, 2.014, 23.651], [3.624, 5.953, 19.502], [9.737, 8.487, 16.462], [4.823, 7.306, 21.702], [9.962, 0.79, 20.126], [4.825, 2.055, 21.697], [10.073, 2.012, 23.656], [1.326, 10.03, 21.896], [3.076, 0.644, 22.182], [1.324, 7.308, 21.707], [5.615, 5.369, 14.305], [8.245, 1.798, 19.34], [8.328, 8.558, 23.288], [5.354, 6.95, 19.215], [3.076, 9.706, 23.709], [1.323, 2.057, 21.699], [4.825, 3.306, 23.283], [10.078, 9.704, 23.712], [10.074, 7.262, 23.665], [5.166, 4.356, 15.918], [10.076, 5.896, 22.191], [1.242, 0.35, 19.342], [1.325, 3.308, 23.285], [6.579, 0.642, 22.181], [3.076, 5.896, 22.19], [3.254, 9.388, 16.7], [9.313, 3.769, 19.501], [1.678, 2.274, 18.693], [6.495, 0.847, 20.061], [2.736, 2.032, 16.698], [2.865, 5.812, 17.59], [4.953, 10.163, 19.387], [6.576, 4.454, 23.711], [6.597, 5.659, 20.114], [6.375, 8.625, 19.741], [0.979, 5.482, 18.041], [0.197, 8.915, 19.186], [10.076, 4.453, 23.713], [0.112, 7.485, 17.828], [3.075, 4.454, 23.713], [5.902, 5.756, 17.607], [9.066, 4.543, 16.98], [4.407, 7.093, 14.136], [3.122, 0.219, 20.097], [8.494, 8.774, 19.832], [8.701, 2.893, 15.551], [3.028, 7.417, 12.64], [5.381, 0.781, 14.732], [1.357, 1.815, 13.1], [6.625, 3.642, 12.901], [9.846, 4.558, 12.036], [4.793, 3.478, 19.655], [7.911, 4.5, 11.165], [8.603, 0.737, 15.34], [6.598, 3.021, 15.445], [3.892, 2.923, 15.227], [1.913, 3.969, 14.038], [8.898, 6.844, 18.83]]}, "run_times": ["melt and quench of 2 cells with the learned potential PET-MAD, 64 runs (162 atoms): 1,963 to 6,374 s each on 4 vCPUs (AMD EPYC, Intel Xeon).", "r²SCAN relaxation, 128 runs (162 atoms): 132 to 959 s each on 16 vCPUs (AMD EPYC, Intel Xeon).", "HSE06 single point, 4 runs (162 atoms): 443 to 1,154 s each on 16 vCPUs (AMD EPYC, Intel Xeon)."]}